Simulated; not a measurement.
{"step": "Ti(CH3)2Cp2* → Ti(CH2)(CH3)Cp2* + H*", "abbreviations": {"Cp": "cyclopentadienyl, C5H5"}, "face": "C54-TiSi₂(111)", "about": "Part of a network of reactions for the thermal atomic layer deposition of TiSi2 on itself. The slab was cut from the crystal at rev-vdW-DF2's lattice (a = 4.805, b = 8.267, c = 8.541 Å), and is 6.9 Å thick, with its lowest 42% of atoms held and Si outermost. In rev-vdW-DF2 it had the lowest surface energy of 26 endings of 9 low-index faces that aren't polar, each in its smallest cell, at chemical potentials midway between those of the film's equilibria with its two neighbouring solids. In rev-vdW-DF2's tests of this slab with Cl, CO and an adatom, a finer k-mesh than the energies' moved an energy of adsorption by up to 0.01 eV (1.1%), a wider cell (where the site was the same) by 0.006 eV (0.5%), and more held layers by 0.04 eV (3.5%), where the percentages are of those energies' mean size. The film is taken to be this form of the crystal, though it may grow in another, or be amorphous.", "method": "Plane-wave PAW DFT in our DFT code. rev-vdW-DF2 made the structures and vibrations, from starts that learned potentials proposed, and r²SCAN+rVV10, optB88-vdW and RPBE are single points on those structures. optB88-vdW is close kin to rev-vdW-DF2, so their agreement shows little, and RPBE has no dispersion, so it binds large fragments too weakly. A star marks what is adsorbed. Each fragment is alone in its cell on a clean face, where a film that grows is crowded and rough. Energies are electronic, with no zero-point energy unless they say so. The slab is Ti32Si64, with its lowest 40 atoms held, in a cell of 1.82 nm² by 27.5 Å, with a dipole correction. Its k-mesh is 2×2 shifted for structures and 2×2 shifted for energies, which are extrapolated from a Gaussian smearing of 0.2 eV. Each energy had a search for lower electronic states. rev-vdW-DF2's also tested for a magnet, and the other methods have spin only where it found one. Wavenumbers are with the slab held still, so by the reduced mass the stretch of a bond to one of its atoms is too low, by up to about half where that atom is much the lighter. Reactants and products are each at their lowest found, and apart, from runs that aren't among those timed here. For a metal complex that any cycle doses, a whole silane, H2, O2, O3 and N2O, that is only among the forms in which it lands from the gas. Free molecules and solids were relaxed in rev-vdW-DF2 too, in cells and meshes of their own, and each method has one cutoff for them and the slab. Atoms count as bonded within 1.22 times the sum of their covalent radii plus 0.1 Å, and hollows of different stacking aren't told apart.", "search": "The learned potential PET-MAD began 36 scans and 80 guesses with the bonds half made, and refined the lowest, which it also tried at 24 other places. Another learned potential climbed from 32 copies of the lowest tops. DFT tried 2 of the lowest paths, and a lower one may exist. Moves between sites and conformers are taken to be faster than the step. One calculator jumped between all these structures, which is the likely cause of any warning on its trajectory's energy.", "known_errors": ["Against 15 barriers of small molecules on Ru, Rh, Ir and NiAl, derived from measurements (three are those of functionals that match molecular beams, one of them RPBE), the mean absolute error was 0.41 eV (46% of the mean size) in rev-vdW-DF2, 0.50 (55%) in r²SCAN+rVV10, 0.35 (39%) in optB88-vdW and 0.16 (18%) in RPBE. On average rev-vdW-DF2 put the 7 from the gas 0.56 eV (77%) too low, the 5 splittings on the surface 0.29 eV (31%) too low and the 3 recombinations 0.28 eV (22%) too high. In rev-vdW-DF2, 29 differences between them of over 0.2 eV (0.87 on average) were 58% off, and 86% had the right sign. So rev-vdW-DF2 missed our pass mark (0.2 eV and 25%, with differences under 50% off and 85% right in sign). RPBE met it. Trends between faces are barely tested. No measured case had a halogen, a precursor or a large ligand, or was on Mo or a silicide.", "In all 26 whole reactions that were checked against tabulated enthalpies (of metal halides, carbonyls and RuO₄), all four methods put the way from the gaseous precursor to the film too far uphill, by a mean 1.6 to 1.9 eV a molecule (47% to 57% of the mean size). Their spread doesn't show this error, and how it's shared among the steps is unknown.", "A random 162 steps were searched again on PET-MAD alone, about three times as hard and from another seed. In rev-vdW-DF2 its top was over 0.1 eV lower (about 14% of a typical barrier) in 24, and that much higher in 11. Only 10 of the lower ones were converged saddles that lead to the products, and those were at most 0.5 eV lower.", "As a test of the program alone, VASP made r²SCAN+rVV10 single points on the same structures for 1099 steps of smaller fragments without spin. Its barriers differed from our DFT code's by a mean 0.004 eV (0.6% of their mean size), and by at most 0.03."], "outcome": "The top is a saddle that was converged on DFT's forces, with a negative curvature along its mode. DFT relaxations from its two sides gave the structures before and after it. Those could stop at 0.05 eV/Å, so either may be a shelf and no true minimum.", "top_above_the_reactants_eV": {"rev-vdW-DF2": 0.48, "r²SCAN+rVV10": 0.47, "optB88-vdW": 0.63, "RPBE": 0.82, "range": "0.35 eV, 58% of their mean size (0.16 eV without RPBE)"}, "top_above_the_free_molecule_eV": {"rev-vdW-DF2": -0.19, "r²SCAN+rVV10": -0.23, "optB88-vdW": -0.18, "RPBE": 1.18, "range": "1.41 eV, 317% of their mean size (0.05 eV without RPBE)", "signs": "differ, but only by RPBE's"}, "reaction_energy_eV": {"rev-vdW-DF2": -0.54, "r²SCAN+rVV10": -0.59, "optB88-vdW": -0.46, "RPBE": -0.15, "range": "0.44 eV, 101% of their mean size (0.13 eV without RPBE)", "signs": "agree"}, "rates": {"about": "By transition-state theory, at kT/h over the highest in free energy of the top and the two sides, with no tunnelling, diffusion or count of equivalent paths. Where two fragments meet, a constant is per site, and is to be multiplied by both coverages. The adsorbate's atoms vibrate harmonically on a rigid slab, with imaginary modes and those under 50 cm⁻¹ raised to that, which understates the entropy of what is loosely bound.", "°C": [200, 300, 400], "forward": {"rev-vdW-DF2_zero_point_change_to_the_top_eV": -0.1, "rev-vdW-DF2_prefactor_over_the_top_at_300_°C_per_s": "1.1e+12", "log10_rate_constant_per_s": {"rev-vdW-DF2": [8.0, 8.7, 9.2], "r²SCAN+rVV10": [8.0, 8.7, 9.2], "optB88-vdW": [6.3, 7.3, 8.0], "RPBE": [4.3, 5.7, 6.6], "range": [3.7, 3.0, 2.6], "range_without_RPBE": [1.7, 1.4, 1.2]}}, "backward": {"rev-vdW-DF2_zero_point_change_to_the_top_eV": -0.02, "rev-vdW-DF2_prefactor_over_the_top_at_300_°C_per_s": "9.6e+12", "log10_rate_constant_per_s": {"rev-vdW-DF2": [2.3, 4.2, 5.6], "r²SCAN+rVV10": [1.8, 3.8, 5.2], "optB88-vdW": [1.6, 3.6, 5.0], "RPBE": [2.8, 4.6, 5.9], "range": [1.2, 1.0, 0.9], "range_without_RPBE": [0.7, 0.6, 0.6]}}, "from_the_gas": {"about": "Of an ideal gas that is trapped at every collision, and then either leaves or takes this step, on 15 sites a nm².", "collisions_per_site_and_s_at_10_Pa": [5600.0, 5100.0, 4700.0], "log10_chance_per_collision": {"rev-vdW-DF2": [-2.8, -3.2, -3.4], "r²SCAN+rVV10": [-2.4, -2.9, -3.1], "optB88-vdW": [-3.0, -3.3, -3.5], "RPBE": [-17.5, -15.3, -13.7], "range": [15.1, 12.4, 10.6], "range_without_RPBE": [0.6, 0.4, 0.4]}}}, "in_rev-vdW-DF2": {"apart": {"Ti(CH3)2Cp2*": "no bond to the slab", "Ti(CH2)(CH3)Cp2*": "C to 1 Si and 1 Ti", "H*": "H to 1 Si and 1 Ti"}, "along_the_path": {"before": {"eV_against_the_top_on_the_structures_mesh": -0.39, "parting_C6–H9_Å": 1.14, "bonded": "C to 1 Si and 1 Ti; H to 1 Ti"}, "top": {"eV_against_the_top_on_the_structures_mesh": 0.0, "parting_C6–H9_Å": 1.46, "bonded": "C to 1 Si and 1 Ti; H to 1 Ti"}, "after": {"eV_against_the_top_on_the_structures_mesh": -0.83, "parting_C6–H9_Å": 2.71, "bonded": "C to 1 Si and 1 Ti; H to 1 Si and 1 Ti"}}, "at_the_top": {"bonds_to_the_slab_Å": {"C6–Si(s)": [1.9], "C6–Ti(s)": [2.42], "H9–Ti(s)": [1.84]}, "own_bonds_Å": {"Ti1–C2": 2.21, "Ti1–C6": 2.42, "Ti1–C10": 2.42, "Ti1–C12": 2.43, "C10–C12": 1.42, "Ti1–C14": 2.4, "C12–C14": 1.42, "Ti1–C16": 2.36, "C14–C16": 1.41, "Ti1–C18": 2.37, "C10–C18": 1.41, "C16–C18": 1.43, "Ti1–C20": 2.39, "Ti1–C22": 2.4, "C20–C22": 1.42, "Ti1–C24": 2.37, "C22–C24": 1.42, "Ti1–C26": 2.4, "C24–C26": 1.42, "Ti1–C28": 2.41, "C20–C28": 1.42, "C26–C28": 1.41}, "bader_charge_e": -0.65, "bader_charges_e": {"Ti1": 1.64, "C2": -0.35, "C6": -1.05, "C10": -0.14, "C12": -0.14, "C14": -0.1, "C16": -0.14, "C18": -0.14, "C20": -0.13, "C22": -0.12, "C24": -0.15, "C26": -0.15, "C28": -0.11}, "work_function_eV": {"clean": 4.68, "with_it": 3.8}, "d_band_centre_of_the_bonded_atoms_when_clean_eV": 1.13, "largest_move_of_a_slab_atom_Å": 0.24, "wavenumbers_cm-1": "1061i 31 35 47 52 66 70 89 129 197 205 231 237 255 262 279 308 310 344 371 402 452 488 545 585 590 595 599 607 675 704 803 807 808 816 824 829 831 832 833 838 897 901 907 910 918 1004 1005 1014 1014 1031 1051 1052 1059 1060 1131 1132 1140 1248 1251 1281 1366 1367 1370 1372 1407 1412 1428 1430 1432 1435 1551 2873 2922 3000 3005 3033 3105 3107 3119 3121 3135 3136 3147 3153 3160 3164", "structure_Å": "Ti1 0.00 0.00 3.40; C2 2.03 0.15 4.26; H3 2.00 0.36 5.34; H4 2.58 0.97 3.77; H5 2.59 -0.78 4.11; C6 1.17 -0.08 1.29; H7 1.43 -0.93 1.96; H8 1.48 0.90 1.68; H9 2.34 -0.63 0.61; C10 -0.86 -2.19 2.81; H11 -1.08 -2.46 1.77; C12 0.37 -2.40 3.48; H13 1.26 -2.86 3.06; C14 0.22 -1.93 4.81; H15 0.98 -1.95 5.59; C16 -1.09 -1.41 4.95; H17 -1.51 -0.99 5.86; C18 -1.76 -1.56 3.70; H19 -2.78 -1.27 3.47; C20 -0.48 1.83 4.85; H21 -0.17 1.79 5.90; C22 -1.72 1.39 4.33; H23 -2.53 0.95 4.89; C24 -1.70 1.59 2.93; H25 -2.50 1.33 2.23; C26 -0.46 2.21 2.59; H27 -0.15 2.50 1.59; C28 0.29 2.36 3.78; H29 1.28 2.80 3.85; Ti(s) 2.04 0.34 -0.93; Si(s) -0.31 -0.28 0.12"}}, "notes": ["Ti(CH3)2Cp2* is taken as it lands from the gas, with no full bond from its Ti to the slab. A form with one may be much lower, and may be the one in which it lands on another face.", "Whatever has over nine atoms other than H is in a wider cell than the rest. Each energy is taken against its own cell's clean slab.", "In RPBE the reactant lies above the free molecule at this structure, so that method's rates here mean little."], "run_times": ["a search for a fragment's poses with the learned potential PET-MAD (125 atoms): 930 s on 16 vCPUs (AMD EPYC).", "a search for a step's saddles with the learned potential PET-MAD (125 atoms): 4,407 s on 16 vCPUs (AMD EPYC).", "rev-vdW-DF2 search for a saddle and its ends in our DFT code, with the learned potential PET-MAD choosing the steps, 2 runs (125 atoms): 1,109 to 3,302 s each on 16 vCPUs (AMD EPYC, Intel Xeon).", "rev-vdW-DF2 relaxation of a slab in our DFT code (96 atoms): 48 s on 16 vCPUs (AMD EPYC).", "rev-vdW-DF2 single point on a slab in our DFT code, with a search for lower electronic states, 3 runs (96 to 125 atoms): 40 to 241 s each on 16 vCPUs (AMD EPYC).", "r²SCAN+rVV10 single point on a slab in our DFT code, with a search for lower electronic states, 2 runs (96 to 125 atoms): 134 to 135 s each on 16 vCPUs (AMD EPYC).", "optB88-vdW single point on a slab in our DFT code, with a search for lower electronic states, 2 runs (96 to 125 atoms): 40 to 49 s each on 16 vCPUs (AMD EPYC).", "RPBE single point on a slab in our DFT code, with a search for lower electronic states, 2 runs (96 to 125 atoms): 27 to 42 s each on 16 vCPUs (AMD EPYC).", "searches for saddles and their ends with a learned potential, and not DFT (125 atoms): 31 s on one shared H100.", "rev-vdW-DF2 force constants of an adsorbate by finite differences in our DFT code, 5 runs (125 atoms): 750 to 2,396 s each on 16 vCPUs (AMD EPYC, Intel Xeon)."]}